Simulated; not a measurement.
{"formula": "TiWMn2", "space_group": "P4/mmm", "property": "electric field gradients and quadrupole couplings", "method": {"name": "r²SCAN", "program": "dft", "known_error": "In our tests on 74 crystals, 83 quadrupole couplings of various elements lay typically 10% from the measured ones, and within 25% four times in five, though small ones can be far off."}, "notes": ["The gradients are for atoms at rest. Vzz is the tensor's principal value of largest size. A coupling is the size of eQVzz/h, for the isotope's tabulated quadrupole moment Q (Stone, IAEA, INDC(NDS)-0833, 2021).", "Spin–orbit coupling is left out, which can move the gradients at and beside W. In our tests it moved some heavy elements' by next to nothing, and Bi's in Bi₂Se₃ by over half.", "We haven't compared a gradient at W with measurement, so the known error doesn't cover it."], "caution": "Some of these results are doubtful; see the notes after them.", "structure": {"cell": {"a": 4.196, "c": 2.962}, "sites": [["Ti", "1a", 0, 0, 0], ["W", "1c", 0.5, 0.5, 0], ["Mn", "2e", 0, 0.5, 0.5]], "relaxed_in": "r²SCAN", "starting_structure": "a calculated one from the Open Quantum Materials Database"}, "values": {"sites": {"Ti": {"Vzz_1e21_V_per_m2": 0.52, "asymmetry": 0.0, "isotope": "49Ti", "quadrupole_coupling_size_MHz": 3.1, "highest_NQR_line_MHz": 0.664}, "W": {"Vzz_1e21_V_per_m2": -2.18, "asymmetry": 0.0}, "Mn": {"Vzz_1e21_V_per_m2": 0.73, "asymmetry": 0.87, "Vzz_axis": "at right angles to c", "isotope": "55Mn", "quadrupole_coupling_size_MHz": 5.82, "highest_NQR_line_MHz": 1.57}}}, "ground_state": {"method": "r²SCAN", "program": "dft", "energy_above_hull_meV_per_atom": 44, "magnetic_order": "none"}, "notes_on_the_results": {"notes": ["By Löwdin's projections, Mn's d orbitals hold 6.00 electrons, and dxy + dx²−y² − (dxz + dyz)/2 − dz² is −0.11, with z along the axis of Vzz. These counts move charge from anions to cations, so they compare only between sites with like neighbours, and to about 0.03 electron. A positive imbalance makes Vzz more positive, but uneven p orbitals, which aren't counted, often outweigh it.", "At Ti and W, a coarser mesh of k-points may change the gradient by up to a quarter, or by 0.04 × 10²¹ V/m² where it is small.", "Where the asymmetry is near 1, Vzz's sign and axis say little.", "The remaining notes are on the crystal's structure and ground state.", "Another structure of this formula, one from the Materials Project in space group Fm-3m, lies 18 meV per atom below the crystal."]}, "run_times": {"this_property": ["r²SCAN single point with electric field gradients (4 atoms, 18,772 k-points): 18 s on 16 vCPUs (AMD EPYC).", "r²SCAN single point with electric field gradients (4 atoms, 7,448 k-points): 25 s on 4 vCPUs (AMD EPYC).", "r²SCAN single point (4 atoms, 3,872 k-points): 21 s on 4 vCPUs (AMD EPYC).", "Together these used 7.9 vCPU-minutes."]}}